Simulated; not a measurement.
{"formula": "InTiTe2", "space_group": "R3m", "property": "electric field gradients and quadrupole couplings", "method": {"name": "r²SCAN+rVV10", "program": "dft", "known_error": "In our tests on 74 crystals, none a known magnet or with a U, 83 quadrupole couplings lay typically 10% from the measured ones, but small ones can be far off, and in four salts with nearly degenerate d orbitals Fe's Mössbauer splittings were mostly 1.6 to 3 times too large."}, "notes": ["The gradients are for atoms at rest. Vzz is the tensor's principal value of largest size. A coupling is the size of eQVzz/h, for the isotope's tabulated quadrupole moment Q (Stone, IAEA, INDC(NDS)-0833, 2021). A site's number counts its element's sites in the structure's order.", "Spin–orbit coupling is left out, which can move the gradients at and beside In and Te. In our tests it moved some heavy elements' by next to nothing, and Bi's in Bi₂Se₃ by over half.", "The gradients are those of the magnetic state, whose order, uneven filling of the orbitals or slight distortion can give a site a gradient or an asymmetry that the structure's symmetry forbids. Where it makes a site's atoms differ, the largest is given. An NQR line leaves out the hyperfine field of that order, which would split it.", "The remaining notes are on the crystal's structure and ground state.", "r²SCAN+rVV10 can give a metal moments that are too large, or that the real one lacks, and can choose the wrong order."], "caution": "Some of these results are doubtful; see the notes after them.", "values": {"sites": {"In": {"Vzz_1e21_V_per_m2": -1.43, "asymmetry": 0.0, "Vzz_axis": "along c", "isotope": "115In", "quadrupole_coupling_size_MHz": 26.7, "highest_NQR_line_MHz": 4.44}, "Ti": {"Vzz_1e21_V_per_m2": -1.92, "asymmetry": 0.0, "isotope": "49Ti", "quadrupole_coupling_size_MHz": 11.4, "highest_NQR_line_MHz": 2.45}, "Te1": {"Vzz_1e21_V_per_m2": 5.75, "asymmetry": 0.0}, "Te2": {"Vzz_1e21_V_per_m2": 7.23, "asymmetry": 0.0}}}, "structure": {"cell": {"a": 3.936, "c": 24.614}, "sites": [["In", "3a", 0, 0, 0], ["Ti", "3a", 0, 0, 0.1652], ["Te", "3a", 0, 0, 0.5655], ["Te", "3a", 0, 0, 0.7636]], "relaxed_in": "r²SCAN+rVV10", "starting_structure": "a calculated one from the Alexandria database"}, "ground_state": {"method": "r²SCAN+rVV10", "program": "dft", "energy_above_hull_meV_per_atom": 77, "magnetic_order": "antiferromagnetic", "kind_of_order_is_decided_in_this_method": false}, "notes_on_the_results": {"notes": ["By Löwdin's projections, In's p orbital along the axis of Vzz holds 0.43 electrons, and the two across it 0.40 each on average. These counts move charge from anions to cations, so they compare only between sites with like neighbours, and to about 0.03 electron. In our tests an imbalance of under 0.2 electron followed the gradient poorly.", "At Ti, Te1 and Te2, a coarser mesh of k-points may change the gradient by up to a quarter, or by 0.04 × 10²¹ V/m² where it is small.", "The remaining notes are on the crystal's structure and ground state.", "The magnetic order is undecided, since the lowest states are too close to rank with confidence.", "The Ti ions lie on a symmetry axis and, by a rough count from the net moment, may have their d level partly filled, and no run started from a Jahn–Teller distortion that alternates from ion to ion. So r²SCAN+rVV10 could have missed a gap that needs such a distortion, or an order of the orbitals or charges.", "Spin–orbit coupling takes the ground state's density of states at the Fermi level from 0.16 to 0.22 per eV per atom."]}, "run_times": {"this_property": ["r²SCAN+rVV10 single point with electric field gradients, 2 runs (8 atoms, spin-polarised): 30 s (1,024 k-points) and 67 s (1,936 k-points) on 16 vCPUs (AMD EPYC).", "r²SCAN+rVV10 single point (8 atoms, 1,323 k-points, spin-polarised): 71 s on 16 vCPUs (Intel Xeon).", "Together these used 45 vCPU-minutes."]}}